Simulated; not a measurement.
{"formula": "Y6C3SeS2", "space_group": "C2/m", "property": "band gap", "method": {"name": "HSE06, without phonons or spin–orbit coupling, but for the values that name the coupling", "program": "dft", "known_error": "In our tests on 27 semiconductors to which it gave under 1 eV, HSE06 missed the measured gap by 0.2 eV on average."}, "notes": ["HSE06's band edges were sought on its k-mesh, at points where the ground state's bands lie at or near their edges, and where its own levels pointed to a narrower gap. So a place that symmetry doesn't fix is usually taken from those bands, and is only rough.", "The change that spin–orbit coupling makes to the gap is from HSE06 made self-consistent with it.", "Coordinates of k are in the reciprocal axes of the conventional cell."], "values": {"band_gap_eV": 0.41, "gap_type": "indirect", "valence_top_at": "Γ", "conduction_bottom_at": "zone-boundary point k = (1, 0, 0)", "least_direct_gap_eV": 0.66, "least_direct_gap_at": "near k = (0.49, 0, 0.01)", "band_gap_with_spin_orbit_eV": 0.38, "least_direct_gap_with_spin_orbit_eV": 0.66}, "structure": {"cell": {"a": 16.783, "b": 3.737, "c": 7.743, "beta": 106.1}, "sites": [["Y", "4i", 0.1588, 0, 0.1048], ["Y", "4i", 0.1773, 0, 0.5625], ["Y", "4i", 0.4907, 0, 0.777], ["C", "2a", 0, 0, 0], ["C", "4i", 0.3325, 0, 0.6681], ["Se", "2c", 0, 0, 0.5], ["S", "4i", 0.3332, 0, 0.1664]], "relaxed_in": "r²SCAN", "starting_structure": "a calculated one from the Alexandria database"}, "ground_state": {"method": "r²SCAN", "program": "dft", "energy_above_hull_meV_per_atom": 5, "band_gap_eV": 0.12, "magnetic_order": "none"}, "run_times": {"this_property": ["HSE06 single point with band energies, 6 runs (12 atoms): from 20 s (36 k-points, bands at 1 k-point) to 36 s (80 k-points, bands at 10 k-points) on 16 vCPUs (AMD EPYC), summing to 2.7 min.", "r²SCAN+SOC single point with band energies (12 atoms, 60 k-points, with a search for the band edges over many further k-points): 13 s on 16 vCPUs (AMD EPYC).", "HSE06+SOC single point with band energies, 3 runs (12 atoms, 36 k-points): from 1.7 min (bands at 1 k-point) to 3.1 min (bands at 11 k-points) on 16 vCPUs (AMD EPYC), summing to 7.4 min.", "Together these used 2.8 vCPU-hours."]}}